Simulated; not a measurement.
{"material": "amorphous SiO₂/largely crystalline HfO₂ with an oxide layer of 75% Al and 25% Li", "family": "dipole layers between amorphous silica and largely crystalline hafnia", "design": {"dopant": "Al", "codopant": "Li", "share": 25}, "added_cations_1e14_per_cm2": {"Al": 5.44, "Li": 1.81}, "method": "Learned potentials made this structure. NEP89 quenched the two films, and PET-MAD relaxed them, and then, with every mass set to 25 u, melted the middle of the stack at 5000 K, held it at 3200 K for 4.5 ps, cooled it to 1400 K in 9 ps and then to 100 K, and relaxed it. r²SCAN at 500 eV (PAW, Γ point, dipole correction) then relaxed it for up to 12 steps, towards 0.12 eV/Å. Atoms tagged 0 stayed where the potentials put them, and those tagged 2 moved as one body. The undoped stacks' and crystalline oxides' values were calculated beforehand in the DFT code, with the same PAW files. A threshold shift is the vacuum step of a blank, which is the same stack with a layer of HfO₂, less this stack's.", "check_against_measurements": "This method missed its check: for six elements, differences between mean shifts were 0.32 V off, where 0.25 was allowed and predicting no change gives 0.44. That supports a large change's direction, and not its size. The other quantities are unchecked. Measured with Al alone, in other stacks: +40 mV for each 10¹⁴/cm² (Suarez-Segovia et al., IEEE Electron Device Letters), and +0.12 V for 0.56 nm of its oxide (Zheng et al., IEEE Transactions on Electron Devices, 2022). No measured shift was compared for Li.", "limits": "There is no silicon channel, gate metal or fixed charge, and the layer was put at the interface by hand. The potentials have no explicit long-range electrostatics. PET-MAD's energies favour large dipoles more than r²SCAN's do, so it probably exaggerates differences between layers. The slab's free faces can set its gap. The melt's height is fixed by an assumed volume for each oxide, which the added thickness mostly repeats.", "note": "This is one small glass. Its step scatters from glass to glass by 0.6 to 1.2 V, depending on the layer, so only the mean of many is a prediction. A state's shares are as the DFT code divides it among the atoms, and another division would give other shares.", "zero_of_the_shifts": "The blank only adds HfO₂ to HfO₂, which should shift nothing, yet its vacuum step lies 0.26 ± 0.05 V from that of the stack with no layer, for an unknown cause. So the zero of these shifts is unsure by about that much, and those from the blank were mostly more negative than the measured ones.", "threshold_shift_of_all_cells_V": {"mean": -0.305, "standard_error": 0.081, "cells": 128, "mean_from_the_stack_with_no_layer": -0.041}, "r2SCAN": {"vacuum_step_hafnia_less_silica_eV": -1.278, "slab_gap_eV": 3.544, "highest_filled_state_shares": {"O": 0.92, "Si": 0.05, "Hf": 0.0, "Al": 0.0, "Li": 0.03}, "lowest_empty_state_shares": {"O": 0.4, "Si": 0.0, "Hf": 0.59, "Al": 0.01, "Li": 0.0}, "threshold_shift_V": 0.731, "largest_force_left_eV_per_angstrom": 0.088, "dopants": {"Al": {"effective_coordination_number": 4.07, "oxygen_bond_angstrom": 1.803, "share_of_its_oxygens_on_Si": 0.32, "share_of_its_oxygens_on_Hf": 0.64}, "Li": {"effective_coordination_number": 2.61, "oxygen_bond_angstrom": 1.938, "share_of_its_oxygens_on_Si": 0.83, "share_of_its_oxygens_on_Hf": 0.5}}, "Si_O_Si_bridges": 42, "oxygens_on_one_Si": 12, "O_O_bonds": 0}, "structure_from_the_learned_potentials": {"cell_angstrom": [10.5, 10.5, 28.0], "elements": "O O Si Si O O O O O Si O O O Si Si Si O O Si O Si O O Si O Si O Si O O O O O O O Si Si O Si O Si Si Si O O O Si Si O Si O O O O Si O O Si O O O O O O Si O O O O O Si O Hf O O O O Hf Hf Hf O O O O O Hf O Hf O Hf O O O O Hf Hf O O Hf O O O Hf Hf Hf O O O O Hf O O Hf O O Hf Hf O O O O O O O O Hf O Hf O O O O Hf O O O Hf Hf O Hf O O Hf O O O Al O O Al O Li O O O Al Al Al O O Al Li", "tags": "010111000101001111101011001110110110000000100001010000011011101101010011221212221111212121112222121211121222112221121122122111121112122122211212111111111111111111", "positions_angstrom": [[4.548, 9.423, 6.13], [9.861, 3.497, 9.182], [1.286, 8.733, 8.739], [0.341, 2.305, 9.63], [2.729, 2.698, 13.068], [5.795, 8.539, 17.193], [8.358, 1.677, 8.301], [8.595, 7.397, 7.594], [8.01, 4.345, 7.406], [4.587, 7.151, 9.935], [7.079, 8.586, 5.641], [10.095, 1.083, 10.407], [4.397, 6.359, 8.517], [4.321, 5.8, 7.021], [2.563, 6.04, 11.744], [3.044, 2.117, 14.58], [8.764, 8.462, 10.038], [1.484, 8.85, 13.907], [9.023, 5.46, 15.381], [0.946, 1.65, 8.283], [9.356, 7.259, 9.047], [2.76, 8.645, 8.052], [5.91, 1.221, 9.544], [5.142, 4.617, 11.257], [8.089, 6.135, 5.415], [7.242, 4.876, 6.061], [7.628, 9.334, 12.46], [4.551, 2.182, 9.565], [3.698, 0.241, 19.418], [6.336, 0.711, 5.159], [3.053, 7.08, 10.605], [4.484, 1.425, 14.569], [6.229, 2.314, 7.198], [0.941, 5.722, 11.601], [9.128, 4.377, 12.094], [0.662, 1.818, 6.672], [0.393, 9.435, 6.065], [3.767, 2.085, 8.132], [6.037, 2.273, 5.6], [2.039, 2.406, 6.096], [8.977, 3.139, 7.87], [6.831, 1.205, 8.199], [0.471, 10.414, 11.058], [0.237, 0.528, 5.766], [6.647, 10.227, 7.578], [4.456, 2.57, 5.46], [3.451, 2.866, 6.715], [8.794, 8.519, 11.675], [1.895, 8.942, 5.623], [2.424, 2.029, 11.68], [9.952, 2.892, 6.587], [6.951, 3.549, 5.089], [3.434, 4.455, 6.997], [9.718, 8.455, 5.472], [8.378, 7.651, 6.007], [1.848, 1.059, 14.892], [1.467, 2.834, 10.658], [3.227, 8.516, 6.478], [10.094, 9.497, 12.004], [5.065, 3.65, 9.909], [1.467, 0.663, 12.176], [3.613, 6.975, 6.15], [3.68, 1.519, 10.792], [5.178, 8.584, 9.891], [6.135, 9.835, 6.08], [9.2, 5.936, 9.964], [0.512, 7.299, 8.916], [9.216, 7.074, 12.287], [0.296, 9.447, 7.678], [5.799, 5.492, 6.455], [9.787, 5.691, 11.496], [1.418, 9.612, 10.072], [1.401, 0.072, 21.381], [5.236, 8.826, 20.902], [10.479, 5.839, 14.717], [0.032, 0.076, 22.854], [9.029, 6.909, 18.725], [9.238, 1.822, 22.482], [1.4, 7.072, 21.38], [9.238, 8.82, 22.484], [4.292, 9.107, 14.712], [6.379, 7.1, 19.288], [3.98, 3.429, 18.709], [7.994, 4.553, 14.579], [5.281, 7.075, 22.86], [0.192, 7.812, 15.151], [8.093, 0.072, 22.91], [5.1, 5.379, 18.756], [2.513, 1.822, 21.098], [10.256, 5.279, 18.765], [6.411, 3.589, 19.289], [0.809, 10.463, 19.102], [0.033, 7.075, 22.855], [8.092, 3.573, 22.909], [3.985, 8.821, 22.485], [6.649, 7.072, 21.386], [3.523, 4.703, 11.63], [10.485, 5.328, 20.897], [7.374, 7.393, 17.494], [7.761, 1.822, 21.098], [2.909, 9.005, 17.73], [4.223, 0.627, 17.097], [7.687, 3.515, 17.706], [1.4, 3.572, 21.381], [2.393, 7.053, 17.621], [8.092, 7.071, 22.911], [5.281, 0.074, 22.859], [7.762, 5.323, 21.097], [8.019, 1.94, 13.384], [5.077, 1.706, 18.765], [7.763, 8.822, 21.098], [5.281, 3.574, 22.861], [3.985, 5.322, 22.487], [1.7, 1.77, 17.599], [1.173, 5.331, 17.343], [3.986, 1.821, 22.487], [4.737, 8.925, 18.839], [2.891, 6.626, 13.216], [10.486, 8.827, 20.898], [5.235, 5.327, 20.903], [1.053, 7.084, 19.258], [0.032, 3.574, 22.853], [2.84, 3.573, 22.909], [0.448, 8.295, 17.023], [6.503, 1.947, 17.292], [0.012, 1.898, 18.781], [6.655, 5.355, 17.388], [6.65, 0.071, 21.387], [6.418, 0.07, 19.097], [9.144, 3.583, 19.094], [3.704, 5.459, 17.261], [2.841, 0.072, 22.909], [2.476, 3.765, 17.44], [10.485, 1.827, 20.896], [2.514, 8.823, 21.094], [8.924, 1.469, 17.631], [9.237, 5.322, 22.483], [6.649, 3.573, 21.386], [5.234, 1.828, 20.903], [7.997, 0.142, 14.004], [8.414, 9.27, 17.825], [2.84, 7.072, 22.908], [10.122, 8.672, 18.782], [2.513, 5.323, 21.096], [1.163, 3.63, 19.227], [8.591, 7.048, 15.744], [0.94, 10.495, 13.937], [9.211, 4.706, 16.844], [6.838, 10.491, 15.641], [3.05, 8.026, 14.28], [5.543, 6.118, 10.819], [2.053, 5.354, 14.65], [2.173, 7.153, 15.578], [3.874, 7.084, 19.09], [2.812, 3.442, 15.502], [2.6, 0.234, 17.978], [7.477, 0.328, 17.473], [7.779, 3.701, 13.029], [9.821, 10.037, 14.599], [6.194, 4.003, 12.297], [4.93, 0.008, 15.536], [5.756, 10.001, 10.625]]}, "structure_after_r2SCAN": {"cell_angstrom": [10.5, 10.5, 28.0], "elements": "O O Si Si O O O O O Si O O O Si Si Si O O Si O Si O O Si O Si O Si O O O O O O O Si Si O Si O Si Si Si O O O Si Si O Si O O O O Si O O Si O O O O O O Si O O O O O Si O Hf O O O O Hf Hf Hf O O O O O Hf O Hf O Hf O O O O Hf Hf O O Hf O O O Hf Hf Hf O O O O Hf O O Hf O O Hf Hf O O O O O O O O Hf O Hf O O O O Hf O O O Hf Hf O Hf O O Hf O O O Al O O Al O Li O O O Al Al Al O O Al Li", "tags": "010111000101001111101011001110110110000000100001010000011011101101010011221212221111212121112222121211121222112221121122122111121112122122211212111111111111111111", "positions_angstrom": [[4.548, 9.423, 6.13], [9.856, 3.499, 9.182], [1.286, 8.733, 8.739], [0.327, 2.3, 9.624], [2.644, 2.676, 13.076], [5.577, 8.47, 17.22], [8.358, 1.677, 8.301], [8.595, 7.397, 7.594], [8.01, 4.345, 7.406], [4.533, 7.131, 9.953], [7.079, 8.586, 5.641], [10.06, 1.075, 10.38], [4.397, 6.359, 8.517], [4.321, 5.8, 7.021], [2.483, 6.002, 11.735], [2.853, 2.055, 14.588], [8.781, 8.48, 10.032], [1.3, 8.787, 13.94], [8.829, 5.386, 15.413], [0.946, 1.65, 8.283], [9.355, 7.262, 9.046], [2.76, 8.645, 8.052], [5.904, 1.219, 9.546], [5.068, 4.594, 11.262], [8.089, 6.135, 5.415], [7.242, 4.876, 6.061], [7.558, 9.328, 12.414], [4.531, 2.163, 9.571], [3.457, 0.151, 19.438], [6.336, 0.711, 5.159], [2.987, 7.031, 10.59], [4.291, 1.361, 14.612], [6.229, 2.314, 7.198], [0.864, 5.679, 11.589], [9.018, 4.384, 12.097], [0.662, 1.818, 6.672], [0.393, 9.435, 6.065], [3.767, 2.085, 8.132], [6.037, 2.273, 5.6], [2.039, 2.406, 6.096], [8.977, 3.139, 7.87], [6.831, 1.205, 8.199], [0.435, 10.414, 11.04], [0.237, 0.528, 5.766], [6.647, 10.227, 7.578], [4.456, 2.57, 5.46], [3.451, 2.866, 6.715], [8.762, 8.532, 11.67], [1.895, 8.942, 5.623], [2.386, 1.994, 11.684], [9.952, 2.892, 6.587], [6.951, 3.549, 5.089], [3.434, 4.455, 6.997], [9.718, 8.455, 5.472], [8.378, 7.651, 6.007], [1.63, 1.013, 14.839], [1.446, 2.812, 10.658], [3.227, 8.516, 6.478], [10.047, 9.531, 12.017], [5.013, 3.641, 9.909], [1.429, 0.633, 12.16], [3.613, 6.975, 6.15], [3.657, 1.504, 10.8], [5.109, 8.572, 9.936], [6.135, 9.835, 6.08], [9.156, 5.944, 9.96], [0.512, 7.299, 8.916], [9.189, 7.092, 12.291], [0.296, 9.447, 7.678], [5.799, 5.492, 6.455], [9.713, 5.682, 11.498], [1.391, 9.6, 10.078], [1.128, -0.02, 21.402], [4.962, 8.734, 20.923], [10.289, 5.76, 14.756], [-0.241, -0.016, 22.875], [8.786, 6.827, 18.749], [8.965, 1.73, 22.502], [1.127, 6.98, 21.401], [8.965, 8.729, 22.505], [4.093, 9.05, 14.74], [6.124, 7.019, 19.301], [3.735, 3.341, 18.73], [7.841, 4.463, 14.586], [5.008, 6.983, 22.881], [-0.006, 7.734, 15.158], [7.819, -0.02, 22.93], [4.854, 5.286, 18.768], [2.24, 1.73, 21.118], [10.013, 5.194, 18.781], [6.164, 3.503, 19.306], [0.564, 10.373, 19.131], [-0.24, 6.983, 22.876], [7.819, 3.481, 22.929], [3.712, 8.729, 22.506], [6.376, 6.98, 21.407], [3.454, 4.676, 11.637], [10.212, 5.236, 20.918], [7.145, 7.302, 17.519], [7.488, 1.731, 21.119], [2.669, 8.92, 17.745], [3.994, 0.544, 17.122], [7.448, 3.425, 17.736], [1.127, 3.48, 21.401], [2.154, 6.967, 17.638], [7.819, 6.98, 22.932], [5.008, -0.018, 22.88], [7.488, 5.231, 21.118], [7.905, 1.885, 13.354], [4.83, 1.615, 18.787], [7.49, 8.73, 21.119], [5.008, 3.482, 22.881], [3.712, 5.23, 22.507], [1.466, 1.676, 17.62], [0.938, 5.245, 17.364], [3.712, 1.729, 22.508], [4.496, 8.829, 18.86], [2.766, 6.589, 13.214], [10.213, 8.735, 20.918], [4.962, 5.235, 20.924], [0.801, 6.997, 19.276], [-0.241, 3.482, 22.874], [2.567, 3.481, 22.929], [0.21, 8.191, 17.036], [6.27, 1.857, 17.324], [-0.23, 1.808, 18.801], [6.41, 5.271, 17.413], [6.377, -0.021, 21.408], [6.18, -0.015, 19.123], [8.9, 3.494, 19.12], [3.469, 5.368, 17.277], [2.567, -0.02, 22.93], [2.237, 3.679, 17.461], [10.212, 1.735, 20.916], [2.241, 8.731, 21.115], [8.689, 1.381, 17.659], [8.964, 5.23, 22.503], [6.376, 3.481, 21.407], [4.961, 1.736, 20.923], [7.816, 0.106, 14.013], [8.18, 9.187, 17.86], [2.566, 6.98, 22.928], [9.886, 8.583, 18.798], [2.24, 5.231, 21.117], [0.913, 3.542, 19.239], [8.373, 6.962, 15.766], [0.743, 10.422, 13.896], [8.978, 4.637, 16.882], [6.642, 10.433, 15.649], [2.864, 7.966, 14.302], [5.473, 6.099, 10.845], [1.877, 5.277, 14.647], [1.972, 7.071, 15.582], [3.621, 6.99, 19.108], [2.588, 3.36, 15.527], [2.368, 0.149, 17.998], [7.246, 0.239, 17.501], [7.68, 3.659, 13.019], [9.622, 9.984, 14.586], [6.101, 3.955, 12.299], [4.728, -0.059, 15.568], [5.815, 9.959, 10.641]]}, "run_times": ["melt and quench of 2 cells with the learned potential PET-MAD, 64 runs (162 atoms): 2,732 to 5,122 s each on 4 vCPUs (AMD EPYC, Intel Xeon).", "r²SCAN relaxation, 128 runs (162 atoms): 128 to 1,038 s each on 16 vCPUs (AMD EPYC, Intel Xeon).", "HSE06 single point, 4 runs (162 atoms): 562 to 957 s each on 16 vCPUs (AMD EPYC, Intel Xeon)."]}